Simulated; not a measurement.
{"formula": "Mg2HgSe3", "space_group": "Cc", "property": "electronic permittivity and Born charges", "method": {"name": "HSE06 perturbation theory, with the ions held, on the structure from r²SCAN+rVV10", "program": "dft", "known_error": "In our tests of HSE06 on 19 crystals without moments, the electronic permittivity was typically 2% from the measured one, and at worst 35% too low."}, "notes": ["Those differ slightly, which adds to the error of any difference between the runs, and can by itself fail a check.", "The indices and the reflectance, at normal incidence, hold well below the gap and above the vibrations, and the polarisability is by Clausius and Mossotti's relation. A single permittivity is a mean over directions, and the single index and the reflectance follow from the mean electronic permittivity. The principal indices are listed lowest first, and the birefringence is their spread.", "Tensors have x along a and y in the plane of a and b, and a Born tensor is that of the atom at its site's listed position, with a row for each direction of the field. An element's sites are numbered in the structure's order.", "The structure's stability wasn't tested in HSE06.", "The values leave out spin–orbit coupling.", "The remaining notes are on the crystal's structure and ground state.", "The gap in r²SCAN+rVV10 is typically 20 to 30% too narrow, by our tests."], "caution": "Some of these results are doubtful; see the notes after them.", "structure": {"cell": {"a": 7.337, "b": 12.709, "c": 7.361, "beta": 109.6}, "sites": [["Mg", "4a", 0, 0.0821, 0], ["Mg", "4a", 0.0043, 0.2491, 0.5003], ["Hg", "4a", 0.0036, 0.4137, -0.0001], ["Se", "4a", 0.3707, 0.0876, 0.116], ["Se", "4a", 0.3745, 0.2571, 0.6309], ["Se", "4a", 0.3896, 0.4161, 0.1309]], "relaxed_in": "r²SCAN+rVV10", "starting_structure": "a calculated one from the Alexandria database"}, "values": {"electronic_permittivity": 5.4, "refractive_index": 2.32, "principal_refractive_indices": [2.31, 2.318, 2.343], "birefringence": 0.032, "reflectance_below_the_gap": 0.159, "electronic_polarisability_Å3_per_formula_unit": 22.9, "electronic_permittivity_tensor": [[5.37, 0, 0.01], [0, 5.34, 0], [0.01, 0, 5.49]], "born_charges_e": [{"site": "Mg1", "mean": 1.94, "tensor": [[1.93, 0.29, 0.14], [-0.3, 1.98, 0], [0.17, 0.01, 1.91]]}, {"site": "Mg2", "mean": 1.94, "tensor": [[1.97, 0.24, -0.08], [-0.34, 1.94, -0.24], [-0.09, 0.26, 1.91]]}, {"site": "Hg", "mean": 2.5, "tensor": [[2.47, -0.03, -0.06], [-0.02, 2.44, -0.2], [-0.08, 0.23, 2.6]]}, {"site": "Se1", "mean": -2.21, "tensor": [[-2.12, 0.06, 0.01], [0.05, -2.14, -0.02], [0.03, -0.03, -2.37]]}, {"site": "Se2", "mean": -2.08, "tensor": [[-2.06, 0.11, 0.08], [0.06, -2.17, -0.1], [0.1, -0.04, -2.03]]}, {"site": "Se3", "mean": -2.09, "tensor": [[-2.19, 0.04, -0.08], [0.01, -2.06, -0.03], [-0.13, -0.04, -2.02]]}]}, "ground_state": {"method": "r²SCAN+rVV10", "program": "dft", "energy_above_hull_meV_per_atom": 33, "magnetic_order": "none"}, "notes_on_the_results": {"notes": ["The field's k-mesh was a little too coarse. So HSE06's response is corrected by two thirds of the change that r²SCAN shows from that mesh to a converged one, since HSE06's electronic permittivity changed by about that share in our tests. Uncorrected, the mean electronic permittivity is 5.27."]}, "run_times": {"this_property": ["HSE06 single point (12 atoms, 20 k-points): 28 s on 16 vCPUs (AMD EPYC).", "HSE06 DFPT permittivity and Born charges with their ground state (12 atoms, 20 k-points): 11 min on 32 vCPUs (AMD EPYC).", "r²SCAN DFPT permittivity and Born charges with their ground state (12 atoms, 20 k-points): 62 s on 16 vCPUs (AMD EPYC).", "r²SCAN DFPT permittivity and Born charges with their ground state (12 atoms, 60 k-points, 60-point k-mesh for the density and further k-points of its own for the field's response): 81 s on 16 vCPUs (AMD EPYC).", "Together these used 6.5 vCPU-hours."]}}